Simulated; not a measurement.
{"material": "amorphous La₀.₇Lu₀.₃O₁.₀₉N₀.₂₇ on GaN", "family": "amorphous insulators on GaN and silicon carbide", "design": {"channel": "GaN", "host": "La", "guest": "Lu", "share": 0.3, "nitrogen": 0.2}, "what": "one periodic stack of amorphous La₀.₇Lu₀.₃O₁.₀₉N₀.₂₇ and GaN(0001), with two interfaces", "formula": "Ga120La30Lu13H18N133O54", "method": "Quenched from the melt with the learned potential PET-MAD, and partly relaxed in r²SCAN with the channel's inner planes held. The barriers use this stack's line-up, HSE06 edges for the channel, and dielectric-dependent PBE0 edges for the vibrating glass. The channel is two mirrored halves, whose backs are capped with hydrogen and face each other across a gap.", "check_against_measurements": {"summary": "Barriers for holes were compared with 18 photoemission values from three groups, mostly of simple oxides on GaN. A change of insulator within one group's values was 0.63 eV off, against 1.03 eV for predicting no change, but among the metal oxides alone it was hardly better than predicting no change. Barriers for electrons failed the same check (1.6 eV off, no better than no change), and oxynitrides, the interface's own dipole and the other properties are unchecked.", "properties": {"barrier for holes": {"bar": "missed, with an error in a change of 0.63 eV, where 0.5 was allowed and predicting no change gives 1.03", "least_change_taken_as_resolved": "0.65 eV"}}, "failed": {"barrier for electrons": "an error in a change of 1.63 eV, against a bar of 0.50 and 1.60 for predicting no change"}}, "known_limit": "Against 12 measured cases on GaN and SiC, ten of this method's conduction edges were within about 0.8 eV, as often high as low. MgO's was about 3 eV too low, and that of an oxide of Al and Ti 1.5 eV too high. So a change in the barrier for electrons between insulators was no better than predicting none.", "caveats": ["By our own rule, a cell is partly crystallised if its cations' strongest Bragg peak is over half a perfect crystal's. Glassy ones have 0.15 to 0.4 of it, and some lie between.", "The hybrid's gaps of these glasses can miss those of real films by about 2 eV either way. Silica's is 9.9 eV against a measured 8.9 (Afanas'ev and Stesmans, 2000), and MgO's barriers on GaN are 2.3 eV for holes and 0.1 for electrons, against a measured 1.2 and 2.8 (Supardan and colleagues, 2019)."], "against_photoemission": "This very pair wasn't compared. In the check's La₂O₃ on GaN, the barrier for holes is 0.97 eV below one group's measured value. Nitrogen moves the valence edge, and this design may miss by another amount.", "quench_ps": 13.8, "partly_crystallised": false, "strongest_bragg_peak_of_the_cations": 0.313, "barriers_ev": {"electrons": 0.599, "holes": -0.257}, "r2scan_gap_at_one_k_point_ev": 1.5, "largest_force_left_ev_angstrom": 0.175, "structure_from_learned_potential": {"lattice_angstrom": [[9.567, 5.524, 0.0], [-9.567, 5.524, 0.0], [0.0, 0.0, 48.744]], "sites_fractional": [["Ga", 0.0033, 0.5259, 0.5712], ["Ga", 0.1461, 0.8144, 0.5741], ["Ga", 0.9938, 0.9945, 0.5762], ["Ga", 0.1655, 0.3449, 0.5756], ["Ga", 0.3344, 0.6761, 0.5756], ["Ga", 0.3213, 0.1585, 0.5765], ["Ga", 0.5078, 0.4925, 0.5758], ["Ga", 0.6659, 0.8314, 0.5783], ["Ga", 0.4947, 0.0036, 0.5793], ["Ga", 0.6754, 0.3332, 0.5743], ["Ga", 0.8531, 0.6673, 0.5767], ["Ga", 0.8333, 0.1666, 0.5754], ["N", 0.1761, 0.6708, 0.5585], ["N", 0.3217, 0.9906, 0.5644], ["N", 0.16, 0.1708, 0.564], ["N", 0.3416, 0.5062, 0.5642], ["N", 0.504, 0.8399, 0.564], ["N", 0.4976, 0.3214, 0.563], ["N", 0.6753, 0.6669, 0.5655], ["N", 0.8303, 0.9988, 0.5633], ["N", 0.6642, 0.1619, 0.5627], ["N", 0.827, 0.4984, 0.5592], ["N", 0.9978, 0.8385, 0.5601], ["N", 0.9964, 0.3437, 0.5634], ["Ga", 0.1688, 0.6677, 0.52], ["Ga", 0.3322, 0.9983, 0.5233], ["Ga", 0.1655, 0.1666, 0.523], ["Ga", 0.3348, 0.5015, 0.523], ["Ga", 0.5012, 0.8351, 0.5234], ["Ga", 0.4996, 0.3313, 0.5225], ["Ga", 0.6689, 0.6675, 0.5236], ["Ga", 0.8327, 0.9991, 0.5228], ["Ga", 0.6658, 0.1652, 0.5226], ["Ga", 0.8317, 0.4998, 0.5205], ["Ga", 0.9995, 0.834, 0.5212], ["Ga", 0.9991, 0.3343, 0.5224], ["N", 0.0, 0.5, 0.5092], ["N", 0.1667, 0.8333, 0.5092], ["N", 0.0, 0.0, 0.5092], ["N", 0.1667, 0.3333, 0.5092], ["N", 0.3333, 0.6667, 0.5092], ["N", 0.3333, 0.1667, 0.5092], ["N", 0.5, 0.5, 0.5092], ["N", 0.6667, 0.8333, 0.5092], ["N", 0.5, 0.0, 0.5092], ["N", 0.6667, 0.3333, 0.5092], ["N", 0.8333, 0.6667, 0.5092], ["N", 0.8333, 0.1667, 0.5092], ["Ga", 0.0, 0.5, 0.469], ["Ga", 0.1667, 0.8333, 0.469], ["Ga", 0.0, 0.0, 0.469], ["Ga", 0.1667, 0.3333, 0.469], ["Ga", 0.3333, 0.6667, 0.469], ["Ga", 0.3333, 0.1667, 0.469], ["Ga", 0.5, 0.5, 0.469], ["Ga", 0.6667, 0.8333, 0.469], ["Ga", 0.5, 0.0, 0.469], ["Ga", 0.6667, 0.3333, 0.469], ["Ga", 0.8333, 0.6667, 0.469], ["Ga", 0.8333, 0.1667, 0.469], ["N", 0.1667, 0.6667, 0.4559], ["N", 0.3333, 1.0, 0.4559], ["N", 0.1667, 0.1667, 0.4559], ["N", 0.3333, 0.5, 0.4559], ["N", 0.5, 0.8333, 0.4559], ["N", 0.5, 0.3333, 0.4559], ["N", 0.6667, 0.6667, 0.4559], ["N", 0.8333, 1.0, 0.4559], ["N", 0.6667, 0.1667, 0.4559], ["N", 0.8333, 0.5, 0.4559], ["N", 0.0, 0.8333, 0.4559], ["N", 1.0, 0.3333, 0.4559], ["Ga", 0.1667, 0.6667, 0.4158], ["Ga", 0.3333, 1.0, 0.4158], ["Ga", 0.1667, 0.1667, 0.4158], ["Ga", 0.3333, 0.5, 0.4158], ["Ga", 0.5, 0.8333, 0.4158], ["Ga", 0.5, 0.3333, 0.4158], ["Ga", 0.6667, 0.6667, 0.4158], ["Ga", 0.8333, 1.0, 0.4158], ["Ga", 0.6667, 0.1667, 0.4158], ["Ga", 0.8333, 0.5, 0.4158], ["Ga", 0.0, 0.8333, 0.4158], ["Ga", 1.0, 0.3333, 0.4158], ["N", 0.0, 0.5, 0.4026], ["N", 0.1667, 0.8333, 0.4026], ["N", 0.0, 0.0, 0.4026], ["N", 0.1667, 0.3333, 0.4026], ["N", 0.3333, 0.6667, 0.4026], ["N", 0.3333, 0.1667, 0.4026], ["N", 0.5, 0.5, 0.4026], ["N", 0.6667, 0.8333, 0.4026], ["N", 0.5, 0.0, 0.4026], ["N", 0.6667, 0.3333, 0.4026], ["N", 0.8333, 0.6667, 0.4026], ["N", 0.8333, 0.1667, 0.4026], ["Ga", 0.0, 0.5, 0.3625], ["Ga", 0.1667, 0.8333, 0.3625], ["Ga", 0.0, 0.0, 0.3625], ["Ga", 0.1667, 0.3333, 0.3625], ["Ga", 0.3333, 0.6667, 0.3625], ["Ga", 0.3333, 0.1667, 0.3625], ["Ga", 0.5, 0.5, 0.3625], ["Ga", 0.6667, 0.8333, 0.3625], ["Ga", 0.5, 0.0, 0.3625], ["Ga", 0.6667, 0.3333, 0.3625], ["Ga", 0.8333, 0.6667, 0.3625], ["Ga", 0.8333, 0.1667, 0.3625], ["N", 0.1667, 0.6667, 0.3493], ["N", 0.3333, 1.0, 0.3493], ["N", 0.1667, 0.1667, 0.3493], ["N", 0.3333, 0.5, 0.3493], ["N", 0.5, 0.8333, 0.3493], ["N", 0.5, 0.3333, 0.3493], ["N", 0.6667, 0.6667, 0.3493], ["N", 0.8333, 1.0, 0.3493], ["N", 0.6667, 0.1667, 0.3493], ["N", 0.8333, 0.5, 0.3493], ["N", 0.0, 0.8333, 0.3493], ["N", 1.0, 0.3333, 0.3493], ["H", 0.3333, 1.0, 0.3284], ["H", 0.1667, 0.1667, 0.3284], ["H", 0.3333, 0.5, 0.3284], ["H", 0.5, 0.8333, 0.3284], ["H", 0.6667, 0.6667, 0.3284], ["H", 0.6667, 0.1667, 0.3284], ["H", 0.8333, 0.5, 0.3284], ["H", 0.0, 0.8333, 0.3284], ["H", 1.0, 0.3333, 0.3284], ["Ga", 0.9853, 0.4786, 0.9969], ["Ga", 0.1508, 0.8167, 0.9964], ["Ga", 0.0008, 0.0044, 0.0002], ["Ga", 0.1756, 0.3328, 0.9984], ["Ga", 0.3331, 0.6644, 0.0066], ["Ga", 0.3307, 0.1596, 0.0018], ["Ga", 0.5213, 0.5027, 0.0024], ["Ga", 0.6694, 0.8355, 0.9985], ["Ga", 0.4946, 0.9958, 0.994], ["Ga", 0.6666, 0.3538, 0.9993], ["Ga", 0.8132, 0.644, 0.0017], ["Ga", 0.8344, 0.1752, 0.0038], ["N", 0.1589, 0.6536, 0.0115], ["N", 0.3251, 0.9855, 0.0113], ["N", 0.1669, 0.1655, 0.0138], ["N", 0.3436, 0.5007, 0.0122], ["N", 0.5011, 0.8355, 0.0116], ["N", 0.4933, 0.3253, 0.0158], ["N", 0.6684, 0.677, 0.0158], ["N", 0.831, 0.0046, 0.0126], ["N", 0.6616, 0.1715, 0.0096], ["N", 0.8393, 0.4968, 0.0156], ["N", 0.9877, 0.8254, 0.0112], ["N", 0.0087, 0.3306, 0.0135], ["Ga", 0.1631, 0.6652, 0.053], ["Ga", 0.3323, 0.9972, 0.052], ["Ga", 0.167, 0.1668, 0.0535], ["Ga", 0.3345, 0.4981, 0.0537], ["Ga", 0.5025, 0.8361, 0.0531], ["Ga", 0.4992, 0.3318, 0.0546], ["Ga", 0.6674, 0.6685, 0.0547], ["Ga", 0.8333, 0.9998, 0.0534], ["Ga", 0.6643, 0.1674, 0.0524], ["Ga", 0.8344, 0.4995, 0.0544], ["Ga", 0.9985, 0.8321, 0.0523], ["Ga", 0.0022, 0.3345, 0.0536], ["N", 0.0, 0.5, 0.0664], ["N", 0.1667, 0.8333, 0.0664], ["N", 0.0, 0.0, 0.0664], ["N", 0.1667, 0.3333, 0.0664], ["N", 0.3333, 0.6667, 0.0664], ["N", 0.3333, 0.1667, 0.0664], ["N", 0.5, 0.5, 0.0664], ["N", 0.6667, 0.8333, 0.0664], ["N", 0.5, 0.0, 0.0664], ["N", 0.6667, 0.3333, 0.0664], ["N", 0.8333, 0.6667, 0.0664], ["N", 0.8333, 0.1667, 0.0664], ["Ga", 0.0, 0.5, 0.1066], ["Ga", 0.1667, 0.8333, 0.1066], ["Ga", 0.0, 0.0, 0.1066], ["Ga", 0.1667, 0.3333, 0.1066], ["Ga", 0.3333, 0.6667, 0.1066], ["Ga", 0.3333, 0.1667, 0.1066], ["Ga", 0.5, 0.5, 0.1066], ["Ga", 0.6667, 0.8333, 0.1066], ["Ga", 0.5, 0.0, 0.1066], ["Ga", 0.6667, 0.3333, 0.1066], ["Ga", 0.8333, 0.6667, 0.1066], ["Ga", 0.8333, 0.1667, 0.1066], ["N", 0.1667, 0.6667, 0.1197], ["N", 0.3333, 1.0, 0.1197], ["N", 0.1667, 0.1667, 0.1197], ["N", 0.3333, 0.5, 0.1197], ["N", 0.5, 0.8333, 0.1197], ["N", 0.5, 0.3333, 0.1197], ["N", 0.6667, 0.6667, 0.1197], ["N", 0.8333, 1.0, 0.1197], ["N", 0.6667, 0.1667, 0.1197], ["N", 0.8333, 0.5, 0.1197], ["N", 0.0, 0.8333, 0.1197], ["N", 1.0, 0.3333, 0.1197], ["Ga", 0.1667, 0.6667, 0.1598], ["Ga", 0.3333, 1.0, 0.1598], ["Ga", 0.1667, 0.1667, 0.1598], ["Ga", 0.3333, 0.5, 0.1598], ["Ga", 0.5, 0.8333, 0.1598], ["Ga", 0.5, 0.3333, 0.1598], ["Ga", 0.6667, 0.6667, 0.1598], ["Ga", 0.8333, 1.0, 0.1598], ["Ga", 0.6667, 0.1667, 0.1598], ["Ga", 0.8333, 0.5, 0.1598], ["Ga", 0.0, 0.8333, 0.1598], ["Ga", 1.0, 0.3333, 0.1598], ["N", 0.0, 0.5, 0.173], ["N", 0.1667, 0.8333, 0.173], ["N", 0.0, 0.0, 0.173], ["N", 0.1667, 0.3333, 0.173], ["N", 0.3333, 0.6667, 0.173], ["N", 0.3333, 0.1667, 0.173], ["N", 0.5, 0.5, 0.173], ["N", 0.6667, 0.8333, 0.173], ["N", 0.5, 0.0, 0.173], ["N", 0.6667, 0.3333, 0.173], ["N", 0.8333, 0.6667, 0.173], ["N", 0.8333, 0.1667, 0.173], ["Ga", 0.0, 0.5, 0.2131], ["Ga", 0.1667, 0.8333, 0.2131], ["Ga", 0.0, 0.0, 0.2131], ["Ga", 0.1667, 0.3333, 0.2131], ["Ga", 0.3333, 0.6667, 0.2131], ["Ga", 0.3333, 0.1667, 0.2131], ["Ga", 0.5, 0.5, 0.2131], ["Ga", 0.6667, 0.8333, 0.2131], ["Ga", 0.5, 0.0, 0.2131], ["Ga", 0.6667, 0.3333, 0.2131], ["Ga", 0.8333, 0.6667, 0.2131], ["Ga", 0.8333, 0.1667, 0.2131], ["N", 0.1667, 0.6667, 0.2263], ["N", 0.3333, 1.0, 0.2263], ["N", 0.1667, 0.1667, 0.2263], ["N", 0.3333, 0.5, 0.2263], ["N", 0.5, 0.8333, 0.2263], ["N", 0.5, 0.3333, 0.2263], ["N", 0.6667, 0.6667, 0.2263], ["N", 0.8333, 1.0, 0.2263], ["N", 0.6667, 0.1667, 0.2263], ["N", 0.8333, 0.5, 0.2263], ["N", 0.0, 0.8333, 0.2263], ["N", 1.0, 0.3333, 0.2263], ["H", 0.3333, 1.0, 0.2472], ["H", 0.1667, 0.1667, 0.2472], ["H", 0.3333, 0.5, 0.2472], ["H", 0.5, 0.8333, 0.2472], ["H", 0.6667, 0.6667, 0.2472], ["H", 0.6667, 0.1667, 0.2472], ["H", 0.8333, 0.5, 0.2472], ["H", 0.0, 0.8333, 0.2472], ["H", 1.0, 0.3333, 0.2472], ["O", 0.5229, 0.2922, 0.8085], ["Lu", 0.1356, 0.2656, 0.7615], ["O", 0.405, 0.0496, 0.7506], ["La", 0.1292, 0.0759, 0.7068], ["O", 0.726, 0.5075, 0.7376], ["La", 0.1237, 0.1746, 0.6368], ["N", 0.2469, 0.9715, 0.6795], ["O", 0.7217, 0.3539, 0.6123], ["N", 0.9092, 0.3923, 0.9613], ["O", 0.6777, 0.0607, 0.9069], ["O", 0.0781, 0.2618, 0.7177], ["O", 0.3928, 0.5568, 0.7201], ["La", 0.3485, 0.5208, 0.8839], ["O", 0.0715, 0.8598, 0.7329], ["O", 0.311, 0.6954, 0.6131], ["N", 0.8533, 0.7311, 0.8527], ["La", 0.8199, 0.7597, 0.7517], ["La", 0.8317, 0.7958, 0.6481], ["O", 0.1428, 0.5393, 0.9053], ["O", 0.8461, 0.1715, 0.6145], ["O", 0.9403, 0.6868, 0.6739], ["Lu", 0.7293, 0.1361, 0.8656], ["N", 0.1108, 0.782, 0.9584], ["O", 0.4933, 0.4521, 0.8576], ["O", 0.6917, 0.8293, 0.9608], ["Lu", 0.9933, 0.7249, 0.8183], ["O", 0.0068, 0.0229, 0.9626], ["O", 0.9496, 0.8394, 0.7893], ["La", 0.8876, 0.8045, 0.9445], ["O", 0.5611, 0.3145, 0.6718], ["O", 0.5469, 0.5965, 0.915], ["N", 0.5996, 0.6469, 0.6714], ["O", 0.7296, 0.2599, 0.721], ["Lu", 0.8587, 0.4165, 0.7543], ["La", 0.5139, 0.2938, 0.7579], ["Lu", 0.1165, 0.7608, 0.7], ["O", 0.9446, 0.2351, 0.8857], ["O", 0.2086, 0.3508, 0.9613], ["Lu", 0.4543, 0.4329, 0.6918], ["O", 0.5777, 0.8928, 0.7972], ["La", 0.0926, 0.4631, 0.8073], ["Lu", 0.662, 0.0137, 0.6335], ["O", 0.801, 0.0146, 0.8393], ["O", 0.9788, 0.3273, 0.7673], ["N", 0.4882, 0.7575, 0.8691], ["O", 0.3493, 0.173, 0.9644], ["La", 0.5666, 0.8422, 0.9239], ["O", 0.3791, 0.2474, 0.7169], ["La", 0.5293, 0.7736, 0.6962], ["Lu", 0.9958, 0.4436, 0.872], ["La", 0.948, 0.4043, 0.6273], ["O", 0.2491, 0.1647, 0.8446], ["O", 0.8776, 0.2861, 0.8287], ["Lu", 0.1566, 0.9722, 0.7719], ["Lu", 0.0292, 0.8129, 0.882], ["O", 0.0057, 0.5467, 0.7202], ["O", 0.5252, 0.2698, 0.9155], ["La", 0.6838, 0.2243, 0.9372], ["O", 0.9252, 0.3458, 0.6724], ["N", 0.279, 0.3801, 0.6668], ["N", 0.2233, 0.865, 0.8055], ["N", 0.4902, 0.0313, 0.6187], ["La", 0.7022, 0.535, 0.8839], ["O", 0.2638, 0.9383, 0.8878], ["O", 0.7005, 0.2375, 0.7818], ["O", 0.9874, 0.9465, 0.9068], ["O", 0.6666, 0.8395, 0.7355], ["La", 0.2678, 0.8614, 0.6366], ["O", 0.2854, 0.205, 0.7749], ["La", 0.4277, 0.1941, 0.8712], ["Lu", 0.7345, 0.3623, 0.8206], ["O", 0.9794, 0.9591, 0.6139], ["La", 0.4728, 0.692, 0.7669], ["La", 0.8238, 0.1087, 0.7929], ["O", 0.1677, 0.4234, 0.8493], ["La", 0.3571, 0.3565, 0.8159], ["N", 0.0066, 0.6643, 0.6018], ["La", 0.3294, 0.8252, 0.8545], ["La", 0.0411, 0.1539, 0.8523], ["La", 0.664, 0.7741, 0.8349], ["La", 0.2962, 0.9867, 0.9377], ["O", 0.5118, 0.4583, 0.6132], ["O", 0.0062, 0.0475, 0.7522], ["O", 0.9392, 0.0167, 0.6739], ["La", 0.4645, 0.0976, 0.7], ["O", 0.2813, 0.4794, 0.783], ["O", 0.2753, 0.7149, 0.6792], ["N", 0.5039, 0.992, 0.955], ["O", 0.3036, 0.1521, 0.615], ["O", 0.0812, 0.654, 0.8527], ["Lu", 0.0386, 0.5818, 0.9369], ["La", 0.841, 0.1434, 0.7031], ["La", 0.7921, 0.4645, 0.6921], ["O", 0.6305, 0.0115, 0.6769], ["O", 0.1514, 0.3698, 0.6134], ["La", 0.0531, 0.1983, 0.9285], ["O", 0.6554, 0.83, 0.6174], ["N", 0.6618, 0.5015, 0.9741], ["La", 0.405, 0.5659, 0.6334], ["O", 0.2583, 0.2848, 0.9058], ["O", 0.9023, 0.527, 0.7963], ["O", 0.5206, 0.0658, 0.8467], ["O", 0.9238, 0.6472, 0.9107], ["La", 0.1675, 0.4754, 0.6974], ["Lu", 0.5175, 0.2731, 0.6292], ["La", 0.4346, 0.3886, 0.9423], ["O", 0.0697, 0.2208, 0.8057], ["O", 0.6149, 0.6434, 0.7884], ["N", 0.7482, 0.3567, 0.8682], ["La", 0.4627, 0.0224, 0.7969]]}, "structure_after_r2scan": {"lattice_angstrom": [[9.567, 5.524, 0.0], [-9.567, 5.524, 0.0], [0.0, 0.0, 48.744]], "sites_fractional": [["Ga", 0.0044, 0.5273, 0.57], ["Ga", 0.1476, 0.8154, 0.5748], ["Ga", 0.9953, 0.9948, 0.5773], ["Ga", 0.1684, 0.344, 0.5757], ["Ga", 0.3348, 0.6756, 0.5761], ["Ga", 0.3234, 0.1596, 0.5768], ["Ga", 0.5101, 0.4927, 0.5753], ["Ga", 0.6674, 0.832, 0.5783], ["Ga", 0.4968, 0.0038, 0.5803], ["Ga", 0.6775, 0.334, 0.574], ["Ga", 0.8549, 0.6679, 0.5768], ["Ga", 0.8348, 0.1669, 0.5756], ["N", 0.1787, 0.6731, 0.5585], ["N", 0.324, 0.9915, 0.5648], ["N", 0.1613, 0.1701, 0.5639], ["N", 0.3436, 0.5069, 0.5641], ["N", 0.5046, 0.8395, 0.5642], ["N", 0.4993, 0.3216, 0.5627], ["N", 0.6769, 0.6675, 0.5652], ["N", 0.8325, 0.9993, 0.5634], ["N", 0.6658, 0.1618, 0.5627], ["N", 0.8282, 0.4997, 0.5588], ["N", 0.9995, 0.8397, 0.5603], ["N", 0.999, 0.3448, 0.5634], ["Ga", 0.1694, 0.6684, 0.52], ["Ga", 0.3325, 0.9982, 0.5237], ["Ga", 0.1655, 0.1663, 0.5232], ["Ga", 0.3351, 0.5019, 0.5231], ["Ga", 0.5011, 0.8353, 0.5237], ["Ga", 0.4997, 0.3311, 0.5225], ["Ga", 0.6694, 0.6679, 0.5237], ["Ga", 0.8332, 0.9991, 0.5231], ["Ga", 0.6658, 0.1649, 0.5228], ["Ga", 0.8315, 0.5001, 0.5203], ["Ga", 0.9997, 0.8343, 0.5215], ["Ga", 0.9994, 0.3342, 0.5226], ["N", 0.0, 0.5, 0.5092], ["N", 0.1667, 0.8333, 0.5092], ["N", 0.0, 0.0, 0.5092], ["N", 0.1667, 0.3333, 0.5092], ["N", 0.3333, 0.6667, 0.5092], ["N", 0.3333, 0.1667, 0.5092], ["N", 0.5, 0.5, 0.5092], ["N", 0.6667, 0.8333, 0.5092], ["N", 0.5, 0.0, 0.5092], ["N", 0.6667, 0.3333, 0.5092], ["N", 0.8333, 0.6667, 0.5092], ["N", 0.8333, 0.1667, 0.5092], ["Ga", 0.0, 0.5, 0.469], ["Ga", 0.1667, 0.8333, 0.469], ["Ga", 0.0, 0.0, 0.469], ["Ga", 0.1667, 0.3333, 0.469], ["Ga", 0.3333, 0.6667, 0.469], ["Ga", 0.3333, 0.1667, 0.469], ["Ga", 0.5, 0.5, 0.469], ["Ga", 0.6667, 0.8333, 0.469], ["Ga", 0.5, 0.0, 0.469], ["Ga", 0.6667, 0.3333, 0.469], ["Ga", 0.8333, 0.6667, 0.469], ["Ga", 0.8333, 0.1667, 0.469], ["N", 0.1667, 0.6667, 0.4559], ["N", 0.3333, 1.0, 0.4559], ["N", 0.1667, 0.1667, 0.4559], ["N", 0.3333, 0.5, 0.4559], ["N", 0.5, 0.8333, 0.4559], ["N", 0.5, 0.3333, 0.4559], ["N", 0.6667, 0.6667, 0.4559], ["N", 0.8333, 1.0, 0.4559], ["N", 0.6667, 0.1667, 0.4559], ["N", 0.8333, 0.5, 0.4559], ["N", 0.0, 0.8333, 0.4559], ["N", 1.0, 0.3333, 0.4559], ["Ga", 0.1667, 0.6667, 0.4158], ["Ga", 0.3333, 1.0, 0.4158], ["Ga", 0.1667, 0.1667, 0.4158], ["Ga", 0.3333, 0.5, 0.4158], ["Ga", 0.5, 0.8333, 0.4158], ["Ga", 0.5, 0.3333, 0.4158], ["Ga", 0.6667, 0.6667, 0.4158], ["Ga", 0.8333, 1.0, 0.4158], ["Ga", 0.6667, 0.1667, 0.4158], ["Ga", 0.8333, 0.5, 0.4158], ["Ga", 0.0, 0.8333, 0.4158], ["Ga", 1.0, 0.3333, 0.4158], ["N", 0.0, 0.5, 0.4026], ["N", 0.1667, 0.8333, 0.4026], ["N", 0.0, 0.0, 0.4026], ["N", 0.1667, 0.3333, 0.4026], ["N", 0.3333, 0.6667, 0.4026], ["N", 0.3333, 0.1667, 0.4026], ["N", 0.5, 0.5, 0.4026], ["N", 0.6667, 0.8333, 0.4026], ["N", 0.5, 0.0, 0.4026], ["N", 0.6667, 0.3333, 0.4026], ["N", 0.8333, 0.6667, 0.4026], ["N", 0.8333, 0.1667, 0.4026], ["Ga", 0.0, 0.5, 0.3625], ["Ga", 0.1667, 0.8333, 0.3625], ["Ga", 0.0, 0.0, 0.3625], ["Ga", 0.1667, 0.3333, 0.3625], ["Ga", 0.3333, 0.6667, 0.3625], ["Ga", 0.3333, 0.1667, 0.3625], ["Ga", 0.5, 0.5, 0.3625], ["Ga", 0.6667, 0.8333, 0.3625], ["Ga", 0.5, 0.0, 0.3625], ["Ga", 0.6667, 0.3333, 0.3625], ["Ga", 0.8333, 0.6667, 0.3625], ["Ga", 0.8333, 0.1667, 0.3625], ["N", 0.1667, 0.6667, 0.3493], ["N", 0.3333, 1.0, 0.3493], ["N", 0.1667, 0.1667, 0.3493], ["N", 0.3333, 0.5, 0.3493], ["N", 0.5, 0.8333, 0.3493], ["N", 0.5, 0.3333, 0.3493], ["N", 0.6667, 0.6667, 0.3493], ["N", 0.8333, 1.0, 0.3493], ["N", 0.6667, 0.1667, 0.3493], ["N", 0.8333, 0.5, 0.3493], ["N", 0.0, 0.8333, 0.3493], ["N", 1.0, 0.3333, 0.3493], ["H", 0.3333, 1.0, 0.3284], ["H", 0.1667, 0.1667, 0.3284], ["H", 0.3333, 0.5, 0.3284], ["H", 0.5, 0.8333, 0.3284], ["H", 0.6667, 0.6667, 0.3284], ["H", 0.6667, 0.1667, 0.3284], ["H", 0.8333, 0.5, 0.3284], ["H", 0.0, 0.8333, 0.3284], ["H", 1.0, 0.3333, 0.3284], ["Ga", 0.9884, 0.4778, 0.9998], ["Ga", 0.1481, 0.8147, 0.9961], ["Ga", 0.9997, 0.0067, 0.9985], ["Ga", 0.1784, 0.3367, 0.0001], ["Ga", 0.3355, 0.6659, 0.0065], ["Ga", 0.3314, 0.1593, 0.0014], ["Ga", 0.5241, 0.5057, 0.0027], ["Ga", 0.6714, 0.8399, 0.9975], ["Ga", 0.4887, 0.9931, 0.9936], ["Ga", 0.6668, 0.354, 0.9995], ["Ga", 0.8156, 0.6465, 0.0013], ["Ga", 0.84, 0.1919, 0.998], ["N", 0.1606, 0.6547, 0.0117], ["N", 0.3219, 0.9843, 0.0114], ["N", 0.1673, 0.1653, 0.0133], ["N", 0.3476, 0.504, 0.0131], ["N", 0.5022, 0.837, 0.0116], ["N", 0.493, 0.3267, 0.0156], ["N", 0.6715, 0.6808, 0.0155], ["N", 0.8326, 0.013, 0.0107], ["N", 0.6599, 0.172, 0.0091], ["N", 0.84, 0.4981, 0.0158], ["N", 0.9881, 0.8281, 0.011], ["N", 0.0118, 0.3314, 0.0151], ["Ga", 0.1635, 0.6653, 0.053], ["Ga", 0.332, 0.997, 0.0518], ["Ga", 0.1665, 0.1661, 0.0531], ["Ga", 0.335, 0.4987, 0.0538], ["Ga", 0.5032, 0.8368, 0.0528], ["Ga", 0.499, 0.3316, 0.0544], ["Ga", 0.6678, 0.6694, 0.0543], ["Ga", 0.8336, 0.0025, 0.0517], ["Ga", 0.6649, 0.1673, 0.0512], ["Ga", 0.834, 0.4997, 0.0545], ["Ga", 0.9981, 0.833, 0.0519], ["Ga", 0.0011, 0.3326, 0.054], ["N", 0.0, 0.5, 0.0664], ["N", 0.1667, 0.8333, 0.0664], ["N", 0.0, 0.0, 0.0664], ["N", 0.1667, 0.3333, 0.0664], ["N", 0.3333, 0.6667, 0.0664], ["N", 0.3333, 0.1667, 0.0664], ["N", 0.5, 0.5, 0.0664], ["N", 0.6667, 0.8333, 0.0664], ["N", 0.5, 0.0, 0.0664], ["N", 0.6667, 0.3333, 0.0664], ["N", 0.8333, 0.6667, 0.0664], ["N", 0.8333, 0.1667, 0.0664], ["Ga", 0.0, 0.5, 0.1066], ["Ga", 0.1667, 0.8333, 0.1066], ["Ga", 0.0, 0.0, 0.1066], ["Ga", 0.1667, 0.3333, 0.1066], ["Ga", 0.3333, 0.6667, 0.1066], ["Ga", 0.3333, 0.1667, 0.1066], ["Ga", 0.5, 0.5, 0.1066], ["Ga", 0.6667, 0.8333, 0.1066], ["Ga", 0.5, 0.0, 0.1066], ["Ga", 0.6667, 0.3333, 0.1066], ["Ga", 0.8333, 0.6667, 0.1066], ["Ga", 0.8333, 0.1667, 0.1066], ["N", 0.1667, 0.6667, 0.1197], ["N", 0.3333, 1.0, 0.1197], ["N", 0.1667, 0.1667, 0.1197], ["N", 0.3333, 0.5, 0.1197], ["N", 0.5, 0.8333, 0.1197], ["N", 0.5, 0.3333, 0.1197], ["N", 0.6667, 0.6667, 0.1197], ["N", 0.8333, 1.0, 0.1197], ["N", 0.6667, 0.1667, 0.1197], ["N", 0.8333, 0.5, 0.1197], ["N", 0.0, 0.8333, 0.1197], ["N", 1.0, 0.3333, 0.1197], ["Ga", 0.1667, 0.6667, 0.1598], ["Ga", 0.3333, 1.0, 0.1598], ["Ga", 0.1667, 0.1667, 0.1598], ["Ga", 0.3333, 0.5, 0.1598], ["Ga", 0.5, 0.8333, 0.1598], ["Ga", 0.5, 0.3333, 0.1598], ["Ga", 0.6667, 0.6667, 0.1598], ["Ga", 0.8333, 1.0, 0.1598], ["Ga", 0.6667, 0.1667, 0.1598], ["Ga", 0.8333, 0.5, 0.1598], ["Ga", 0.0, 0.8333, 0.1598], ["Ga", 1.0, 0.3333, 0.1598], ["N", 0.0, 0.5, 0.173], ["N", 0.1667, 0.8333, 0.173], ["N", 0.0, 0.0, 0.173], ["N", 0.1667, 0.3333, 0.173], ["N", 0.3333, 0.6667, 0.173], ["N", 0.3333, 0.1667, 0.173], ["N", 0.5, 0.5, 0.173], ["N", 0.6667, 0.8333, 0.173], ["N", 0.5, 0.0, 0.173], ["N", 0.6667, 0.3333, 0.173], ["N", 0.8333, 0.6667, 0.173], ["N", 0.8333, 0.1667, 0.173], ["Ga", 0.0, 0.5, 0.2131], ["Ga", 0.1667, 0.8333, 0.2131], ["Ga", 0.0, 0.0, 0.2131], ["Ga", 0.1667, 0.3333, 0.2131], ["Ga", 0.3333, 0.6667, 0.2131], ["Ga", 0.3333, 0.1667, 0.2131], ["Ga", 0.5, 0.5, 0.2131], ["Ga", 0.6667, 0.8333, 0.2131], ["Ga", 0.5, 0.0, 0.2131], ["Ga", 0.6667, 0.3333, 0.2131], ["Ga", 0.8333, 0.6667, 0.2131], ["Ga", 0.8333, 0.1667, 0.2131], ["N", 0.1667, 0.6667, 0.2263], ["N", 0.3333, 1.0, 0.2263], ["N", 0.1667, 0.1667, 0.2263], ["N", 0.3333, 0.5, 0.2263], ["N", 0.5, 0.8333, 0.2263], ["N", 0.5, 0.3333, 0.2263], ["N", 0.6667, 0.6667, 0.2263], ["N", 0.8333, 1.0, 0.2263], ["N", 0.6667, 0.1667, 0.2263], ["N", 0.8333, 0.5, 0.2263], ["N", 0.0, 0.8333, 0.2263], ["N", 1.0, 0.3333, 0.2263], ["H", 0.3333, 1.0, 0.2472], ["H", 0.1667, 0.1667, 0.2472], ["H", 0.3333, 0.5, 0.2472], ["H", 0.5, 0.8333, 0.2472], ["H", 0.6667, 0.6667, 0.2472], ["H", 0.6667, 0.1667, 0.2472], ["H", 0.8333, 0.5, 0.2472], ["H", 0.0, 0.8333, 0.2472], ["H", 1.0, 0.3333, 0.2472], ["O", 0.5121, 0.268, 0.8087], ["Lu", 0.1339, 0.2677, 0.7618], ["O", 0.4511, 0.0554, 0.7446], ["La", 0.167, 0.0855, 0.7091], ["O", 0.7295, 0.4942, 0.7373], ["La", 0.1327, 0.1773, 0.6386], ["N", 0.2615, 0.9735, 0.6813], ["O", 0.7264, 0.3565, 0.6113], ["N", 0.8966, 0.3524, 0.9656], ["O", 0.6605, 0.0471, 0.907], ["O", 0.0884, 0.2582, 0.7188], ["O", 0.3997, 0.5509, 0.7204], ["La", 0.3511, 0.5056, 0.8819], ["O", 0.0726, 0.8736, 0.7374], ["O", 0.307, 0.6883, 0.6137], ["N", 0.8564, 0.7157, 0.8547], ["La", 0.8002, 0.7346, 0.751], ["La", 0.8433, 0.8011, 0.6518], ["O", 0.1034, 0.4848, 0.9104], ["O", 0.851, 0.1713, 0.6142], ["O", 0.9519, 0.6963, 0.6786], ["Lu", 0.7229, 0.106, 0.8651], ["N", 0.094, 0.7637, 0.9586], ["O", 0.5169, 0.4995, 0.8511], ["O", 0.6818, 0.8228, 0.9598], ["Lu", 0.9781, 0.7082, 0.8184], ["O", 0.0084, 0.0201, 0.9606], ["O", 0.9041, 0.8165, 0.7923], ["La", 0.8765, 0.7963, 0.942], ["O", 0.5835, 0.3241, 0.6707], ["O", 0.5491, 0.5813, 0.9136], ["N", 0.6098, 0.6566, 0.6714], ["O", 0.7634, 0.2569, 0.7202], ["Lu", 0.8641, 0.4045, 0.7545], ["La", 0.5205, 0.2934, 0.757], ["Lu", 0.1256, 0.7649, 0.7049], ["O", 0.9344, 0.2091, 0.8858], ["O", 0.2169, 0.3693, 0.9635], ["Lu", 0.4738, 0.44, 0.6912], ["O", 0.5213, 0.8425, 0.8004], ["La", 0.0866, 0.4591, 0.8104], ["Lu", 0.6713, 0.014, 0.6343], ["O", 0.7985, 0.9914, 0.8393], ["O", 0.9793, 0.32, 0.7715], ["N", 0.4846, 0.7524, 0.8716], ["O", 0.3545, 0.1694, 0.9641], ["La", 0.5411, 0.8283, 0.9232], ["O", 0.408, 0.2542, 0.7156], ["La", 0.5234, 0.7698, 0.6963], ["Lu", 0.9787, 0.4159, 0.8732], ["La", 0.9636, 0.4127, 0.6251], ["O", 0.2734, 0.1967, 0.8504], ["O", 0.8817, 0.2687, 0.8298], ["Lu", 0.1104, 0.9747, 0.7787], ["Lu", 0.0355, 0.7734, 0.8815], ["O", 0.0228, 0.551, 0.7234], ["O", 0.5138, 0.2637, 0.9134], ["La", 0.6495, 0.1968, 0.9377], ["O", 0.9588, 0.3853, 0.6692], ["N", 0.2949, 0.3815, 0.6667], ["N", 0.1995, 0.8743, 0.8054], ["N", 0.496, 0.0313, 0.62], ["La", 0.6942, 0.5126, 0.8834], ["O", 0.2765, 0.9188, 0.8856], ["O", 0.697, 0.2166, 0.7815], ["O", 0.0277, 0.9184, 0.9086], ["O", 0.6675, 0.8403, 0.7355], ["La", 0.2689, 0.8604, 0.6389], ["O", 0.2776, 0.1906, 0.7691], ["La", 0.4363, 0.1624, 0.8694], ["Lu", 0.725, 0.3305, 0.8202], ["O", 0.9851, 0.9617, 0.6149], ["La", 0.4575, 0.6709, 0.766], ["La", 0.828, 0.0886, 0.7935], ["O", 0.1611, 0.4056, 0.8502], ["La", 0.3617, 0.3495, 0.815], ["N", 0.0082, 0.664, 0.6015], ["La", 0.3409, 0.8123, 0.8496], ["La", 0.0434, 0.1355, 0.8538], ["La", 0.6603, 0.7462, 0.8349], ["La", 0.2529, 0.9792, 0.9355], ["O", 0.5175, 0.459, 0.6125], ["O", 0.9543, 0.0493, 0.7552], ["O", 0.9579, 0.0168, 0.6775], ["La", 0.4976, 0.1031, 0.6983], ["O", 0.271, 0.4674, 0.7847], ["O", 0.2788, 0.715, 0.6818], ["N", 0.4807, 0.9763, 0.9546], ["O", 0.3094, 0.1557, 0.615], ["O", 0.0812, 0.6299, 0.8509], ["Lu", 0.0108, 0.5507, 0.9396], ["La", 0.8463, 0.0957, 0.7131], ["La", 0.8137, 0.4592, 0.6914], ["O", 0.6476, 0.0061, 0.6781], ["O", 0.1603, 0.3683, 0.6132], ["La", 0.0503, 0.2344, 0.9312], ["O", 0.6556, 0.8298, 0.6169], ["N", 0.6646, 0.5024, 0.9741], ["La", 0.4156, 0.5683, 0.6331], ["O", 0.2482, 0.293, 0.9095], ["O", 0.8904, 0.508, 0.7974], ["O", 0.5298, 0.0527, 0.8422], ["O", 0.9095, 0.611, 0.9103], ["La", 0.169, 0.4681, 0.6965], ["Lu", 0.5257, 0.2744, 0.6292], ["La", 0.4328, 0.3867, 0.9425], ["O", 0.0744, 0.1758, 0.8058], ["O", 0.5956, 0.606, 0.7836], ["N", 0.7357, 0.33, 0.8677], ["La", 0.4469, 0.0055, 0.7918]]}, "definitions": "The barrier for holes is the channel's valence edge less the insulator's, and that for electrons is the insulator's conduction edge less the channel's. By our own rule, the glass's valence edge passes over one filled level for every 20 anions, which in oxides usually puts it 0.2 to 0.7 eV under the highest, and with nitrogen can put it further. Its conduction edge passes over up to as many empty levels that are spread over fewer than ten atoms.", "run_times": ["r²SCAN and HSE06 on the channel's crystal (4 atoms): 11 s on 16 vCPUs (Intel Xeon).", "melt, quench and vibrations of the glass with PET-MAD, 6 runs (95 atoms): 1,279 to 1,989 s each on 4 vCPUs (AMD EPYC).", "r²SCAN relaxation of the glass in the DFT code, 6 runs (95 atoms): 435 to 1,860 s each on 16 vCPUs (Intel Xeon).", "levels of the glass in the DFT code, once with HSE06 and twice with dielectric-dependent PBE0, 6 runs (95 atoms): 845 to 1,136 s each on 16 vCPUs (Intel Xeon).", "melt and quench of the insulator on the channel with PET-MAD, 10 runs (278 atoms): 510 to 1,710 s each on 16 vCPUs (AMD EPYC, Intel Xeon).", "r²SCAN relaxation of the stack in the DFT code, 10 runs (368 atoms): 792 to 2,317 s each on 16 vCPUs (Intel Xeon)."]}